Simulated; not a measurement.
{"formula": "SeO2", "space_group": "Pmc2_1", "property": "electronic permittivity and Born charges", "method": {"name": "HSE06 perturbation theory, with the ions held, on the structure from r²SCAN+rVV10", "program": "dft", "known_error": "In our tests of HSE06 on 19 crystals without moments, the electronic permittivity was typically 2% from the measured one, and at worst 35% too low."}, "notes": ["The indices and the reflectance, at normal incidence, hold well below the gap and above the vibrations, and the polarisability is by Clausius and Mossotti's relation. A single permittivity is a mean over directions, and the single index and the reflectance follow from the mean electronic permittivity. The principal indices are listed lowest first, and the birefringence is their spread.", "Tensors have x along a and y in the plane of a and b, and a Born tensor is that of the atom at its site's listed position, with a row for each direction of the field. An element's sites are numbered in the structure's order.", "The structure's stability wasn't tested in HSE06.", "The remaining notes are on the crystal's structure and ground state.", "A crystal with this formula and space group has been made, but this one began from another, predicted structure, and needn't have the same arrangement of atoms.", "The gap in r²SCAN+rVV10 is typically 20 to 30% too narrow, by our tests."], "caution": "Some of these results are doubtful; see the notes after them.", "values": {"electronic_permittivity": 3.78, "refractive_index": 1.94, "principal_refractive_indices": [1.789, 1.929, 2.103], "birefringence": 0.315, "reflectance_below_the_gap": 0.103, "electronic_polarisability_Å3_per_formula_unit": 4.79, "electronic_permittivity_tensor": [[4.42, 0, 0], [0, 3.72, 0], [0, 0, 3.2]], "born_charges_e": [{"site": "Se1", "mean": 3.56, "tensor": [[4.42, 0, 0], [0, 3.52, 0.88], [0, 0.38, 2.74]]}, {"site": "Se2", "mean": 3.53, "tensor": [[4.44, 0, 0], [0, 3.53, 0.73], [0, 0.48, 2.63]]}, {"site": "Se3", "mean": 3.51, "tensor": [[4.48, 0, 0], [0, 3.51, 0.01], [0, -1.06, 2.53]]}, {"site": "Se4", "mean": 3.49, "tensor": [[4.36, 0, 0], [0, 3.38, -0.02], [0, 1.18, 2.72]]}, {"site": "O1", "mean": -1.63, "tensor": [[-1.41, 0, 0], [0, -2.63, 0.7], [0, -0.11, -0.87]]}, {"site": "O2", "mean": -1.62, "tensor": [[-1.32, 0, 0], [0, -2.69, -0.54], [0, 0.18, -0.83]]}, {"site": "O3", "mean": -1.62, "tensor": [[-1.43, 0, 0], [0, -1.1, 0.67], [0, 0.13, -2.32]]}, {"site": "O4", "mean": -1.66, "tensor": [[-1.4, 0, 0], [0, -1.23, 0.78], [0, 0.47, -2.36]]}, {"site": "O5", "mean": -1.89, "tensor": [[-3.03, -1.56, -0.83], [-1.09, -1.55, -0.3], [-0.62, -0.46, -1.09]]}, {"site": "O6", "mean": -1.89, "tensor": [[-3.04, -1.56, -0.77], [-1.08, -1.6, -0.34], [-0.56, -0.49, -1.03]]}]}, "measured": ["Measured on SeO2 (P42/mbc): refractive index 1.76 (at 589 nm).", "Measured on SeO2 (P42/mbc): size of the birefringence 0.03 (at 589 nm)."], "structure": {"cell": {"a": 5.081, "b": 4.496, "c": 14.603}, "sites": [["Se", "2a", 0, -0.0423, 0], ["Se", "2a", 0, 0.5254, 0.2521], ["Se", "2b", 0.5, 0.0875, 0.8103], ["Se", "2b", 0.5, 0.335, 0.0629], ["O", "2a", 0, 0.1737, 0.2781], ["O", "2a", 0, 0.3976, 0.52], ["O", "2b", 0.5, -0.0574, 0.9124], ["O", "2b", 0.5, 0.5252, 0.6658], ["O", "4c", 0.249, 0.0593, 0.0831], ["O", "4c", 0.2502, 0.6367, 0.3327]], "relaxed_in": "r²SCAN+rVV10", "starting_structure": "a calculated one from the Alexandria database"}, "ground_state": {"method": "r²SCAN+rVV10", "program": "dft", "energy_above_hull_meV_per_atom": 0, "magnetic_order": "none"}, "notes_on_the_results": {"notes": ["Those differ slightly, which adds to the error of any difference between the runs, and can by itself fail a check.", "The field's k-mesh was a little too coarse. So HSE06's response is corrected by two thirds of the change that r²SCAN shows from that mesh to a converged one, since HSE06's electronic permittivity changed by about that share in our tests. Uncorrected, the mean electronic permittivity is 3.77.", "The remaining notes are on the crystal's structure and ground state.", "The crystal's relaxation moved far from the starting structure."]}, "run_times": {"this_property": ["HSE06 single point (24 atoms, 12 k-points): 24 s on 16 vCPUs (Intel Xeon).", "HSE06 DFPT permittivity and Born charges with their ground state (24 atoms, 12 k-points): 10 min on 16 vCPUs (Intel Xeon).", "r²SCAN DFPT permittivity and Born charges with their ground state (24 atoms, 12 k-points): 73 s on 16 vCPUs (Intel Xeon).", "r²SCAN DFPT permittivity and Born charges with their ground state (24 atoms, 32 k-points, further k-points of its own for the field's response): 15 s on 16 vCPUs (AMD EPYC).", "Together these used 3.3 vCPU-hours."]}}